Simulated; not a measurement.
{"formula": "NaTl3VCl6", "space_group": "R-3m", "property": "effective masses", "method": {"name": "r²SCAN+U+rVV10 without spin–orbit coupling or phonons, as the bare bands' conductivity masses, averaged over each edge's carriers at 300 K", "program": "The DFT code and BoltzTraP2 26.3.1"}, "notes": ["A carrier's mass is the harmonic mean over directions.", "The distance to the next band is the least at one k-point, among the states within 0.1 eV of the edge.", "Spin–orbit coupling on its heavy atoms can change the masses markedly.", "Spin–orbit coupling splits a degenerate valence top, and can make the holes' density-of-states mass lighter.", "The moments are held in their order, which a real crystal may have lost at 300 K. Another order, even of nearly the same energy, can halve or double a heavy mass.", "Values are capped at 50 mₑ. A heavier mass is only rough, and the interpolation's noise can make it far too light.", "These masses can depend strongly on the U, and with the same U two codes differed by a quarter in one of our tests. Real carriers in such a crystal may hop as small polarons, which are left out.", "The remaining notes are on the crystal's structure and ground state.", "In our tests on five chlorides and bromides, the gap in r²SCAN with a U was up to 1.5 eV too narrow.", "With spin–orbit coupling a gap in r²SCAN+U+rVV10 is usually too narrow, so it needn't be nearer the real one than the gap without.", "r²SCAN+U+rVV10 can choose the wrong magnetic order, or give one to a crystal that really has none."], "caution": "Some of these results are doubtful; see the notes after them.", "structure": {"cell": {"a": 12.818, "c": 6.722}, "sites": [["Na", "3a", 0, 0, 0], ["Tl", "9e", 0.5, 0, 0], ["V", "3b", 0, 0, 0.5], ["Cl", "18h", 0.091, 0.909, 0.7241]], "relaxed_in": "r²SCAN+U+rVV10 (U = 1 eV on V)", "starting_structure": "a calculated one, made by putting other elements into a structure from the Materials Project or the Crystallography Open Database and relaxing it with the learned potential PET-OMat"}, "values": {"electron_mass_mₑ": 0.63, "electron_masses_by_direction_mₑ": {"in the ab plane": 0.55, "along c": 0.89}, "electron_density_of_states_mass_mₑ": 1.0, "effective_density_of_conduction_states_at_300_K_per_cm3": 2.6e+19, "distance_to_the_next_conduction_band_of_its_spin_eV": 0.0, "hole_mass_mₑ": "over 50", "hole_masses_by_direction_mₑ": {"in the ab plane": "over 50", "along c": "over 50"}, "hole_density_of_states_mass_mₑ": 21, "effective_density_of_valence_states_at_300_K_per_cm3": 2.4e+21, "distance_to_the_next_valence_band_of_its_spin_eV": 0.0}, "ground_state": {"method": "r²SCAN+U+rVV10", "program": "dft", "energy_above_hull_meV_per_atom": 68, "magnetic_order": "antiferromagnetic"}, "notes_on_the_results": {"notes": ["Two bands of one spin meet at the conduction bottom, to within 5 meV.", "Holes: 53 mₑ in the ab plane and 71 along c, with a harmonic mean of 58. Their density-of-states mass, with all bands and valleys, is 20.9 mₑ. Two bands of one spin meet at the edge, to within 5 meV.", "The magnetic cell is twice as large as the crystal's primitive cell. That folds the bands, so the next band can be the same one, brought from another wavevector."], "on_the_method": {"known_error": "We have no test on magnets or on bands as narrow as its holes', whose masses depend strongly on the functional and the U, and whose real carriers often hop as small polarons."}}, "run_times": {"this_property": ["r²SCAN+U+rVV10 single point with band energies, 6 runs (22 atoms, 80 k-points, spin-polarised): from 23 s (bands at 16 k-points) to 2.8 min (bands at 320 k-points) on 16 vCPUs, summing to 5.9 min.", "BoltzTraP2, band interpolation and Boltzmann transport (22 atoms, 10 bands, 212 irreducible k-points): 8 s on 4 vCPUs (AMD EPYC).", "Together these used 95 vCPU-minutes."]}}